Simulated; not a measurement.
{"formula": "Ni5Al6", "space_group": "Immm", "property": "optical response and colour of a metal", "method": {"name": "r²SCAN", "program": "dft", "known_error": "In our tests on 21 metals, its reflectance near 633 nm missed the measured one by 4 percentage points in the median, but by 19 to 28 in copper, TiN and AuAl₂, and in an earlier test by 38 in VN."}, "notes": ["The spectrum is that of independent particles, without local fields or spin–orbit coupling. The free electrons' damping isn't calculated, but taken as 0.1 eV. The transitions between bands are smeared by 0.1 eV, and their lifetimes, which would smooth peaks and dips, are left out.", "A reflectance is a flat surface's at normal incidence, and the colour is that of its mirror reflection in daylight. They and ε are means over polarisations. The film is free-standing and has that mean ε, and the sunlight is AM1.5G. The sphere is far smaller than the wavelength, and a value for a range is a mean over photon energy. The dip is the lowest clear local minimum from 390 to 750 nm, and its place is only rough.", "The lowest plasmon is taken as the first energy at which ε₁ rises through zero with an ε₂ under 2, or under 5 if that zero is sharp. The strongest peak of energy loss can lie far higher. Over 8 eV ε₁ often grazes zero, so the plasmon can be many eV wide, and another zero could have counted. Its energy hasn't been tested against measurement."], "values": {"unscreened_plasma_energy_of_free_electrons_eV": 5.06, "least_unscreened_plasma_energy_over_polarisations_eV": 4.41, "polarisation_of_plasmon_and_onset": "along b", "lowest_plasmon_eV": 17.97, "interband_onset_eV": null, "reflectance_percent": {"450 nm": 40, "550 nm": 40, "633 nm": 44, "650 nm": 47}, "permittivity_at_633_nm": {"ε1": -1.5, "ε2": 8.2}, "dip_in_reflectance": {"wavelength_nm": 580, "reflectance_percent": 38}, "interband_ε2": {"0.5 eV": 85, "0.75 eV": 53, "1 eV": 27, "1.25 eV": 15, "1.5 eV": 9.7, "2 eV": 8.0, "3 eV": 9.8, "5 eV": 8.6}, "plasmonic_quality_−ε1/ε2_at_633_nm": 0.19, "colour_CIELAB": {"L*": 70, "a*": 0, "b*": -1, "C*": 1}, "sunlight_absorbed_by_an_opaque_piece_percent": 38, "daylight_through_a_10_nm_film_percent": 41, "width_of_hyperbolic_range_eV": 0.0, "absorption_of_a_small_sphere_in_water_um2_per_um3": {"400 to 700 nm": 22, "700 to 1350 nm": 6.6}, "mean_interband_ε2_from_800_to_2500_nm": 34}, "structure": {"cell": {"a": 4, "b": 5.769, "c": 11.925}, "sites": [["Ni", "2a", 0, 0, 0], ["Ni", "4i", 0, 0, 0.326], ["Ni", "4j", 0.5, 0, 0.1666], ["Al", "4h", 0, 0.2364, 0.5], ["Al", "8l", 0, 0.2574, 0.1615]], "relaxed_in": "r²SCAN", "starting_structure": "a calculated one from the Alexandria database"}, "ground_state": {"method": "r²SCAN", "program": "dft", "energy_above_hull_meV_per_atom": 24, "magnetic_order": "none"}, "notes_on_the_results": {"notes": ["The free electrons' plasma energy is 5.06 eV (5.1 along a, 5.6 along b and 4.4 along c). The plasmon is given for light polarised along b, where the crystal conducts best. That polarisation's ε₁ first rises through zero at 2.05 eV, but with an ε₂ of 6.8 that is too damped to count as a plasmon. The lowest zero that is sharp, or has little loss, is the plasmon at 17.97 eV.", "Up to 8 eV, the mean ε₂ of the transitions between bands has a local peak of 13 at 4.4 eV. For light polarised along b, the ε₂ of the transitions between bands is already over 1 at 0.3 eV, the lowest energy that is looked at, so no onset is given. A clear window, in which it stays under 1 just above the plasmon, is looked for only where the plasmon lies under 5 eV.", "At 633 nm, depending on the polarisation, it reflects 46% along a, 45% along b and 40% along c, a contrast of 6 points.", "Between 0.5 and 5 eV, a small sphere of it in water absorbs with its most prominent peak at 1.89 eV, where its cross-section for each volume is 25 μm² per μm³ and ε is −3.9 + 6.8i for the polarisation that absorbs most. By 5 eV that cross-section has risen further, to 57. The sphere's plasmon needs ε₁ near −3.5 and a small ε₂.", "From 2.58 eV to 2.99 eV, ε₁ is negative for one polarisation and positive for another, and that is the widest of several such stretches. But to count as hyperbolic it has to be larger in size than ε₂ in both, and no such range is 0.05 eV wide. Within that stretch it comes nearest at 2.68 eV, where ε is 1.0 + 9.5i along a, −1.5 + 12i along b and 2.3 + 9.9i along c."]}, "run_times": {"this_property": ["r²SCAN single point with independent-particle optics (11 atoms, 432 k-points, 70 empty bands): 10 min on 4 vCPUs (AMD EPYC)."]}}